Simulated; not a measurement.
{"formula": "TiPdSn", "space_group": "F-43m", "property": "Mössbauer parameters", "of": {"nucleus": "119Sn"}, "method": {"name": "r²SCAN", "program": "dft", "known_error": "In our tests its isomer shifts missed 27 measured ones by 0.12 mm/s on average, and its splittings were typically a quarter off, and too large for tin(II)."}, "notes": ["The parameters are for atoms at rest. Velocities are for the γ ray of 23.87 keV.", "The isomer shift is against CaSnO₃ or SnO₂, from the density at the nucleus by a straight line that is fitted to the measured shifts of 27 sites. How well it ranks similar crystals hasn't been tested.", "The values leave out spin–orbit coupling.", "The remaining notes are on the crystal's structure and ground state.", "In an intermetallic compound, boride, carbide or silicide of a transition metal, the gap in r²SCAN can be too wide as well as too narrow."], "structure": {"cell": {"a": 6.17}, "sites": [["Ti", "4a", 0, 0, 0], ["Pd", "4c", 0.25, 0.25, 0.25], ["Sn", "4b", 0.5, 0.5, 0.5]], "relaxed_in": "r²SCAN", "starting_structure": "a calculated one from the Materials Project"}, "values": {"sites": {"Sn": {"isomer_shift_mm_per_s": 1.55, "quadrupole_splitting_mm_per_s": 0}}}, "ground_state": {"method": "r²SCAN", "program": "dft", "energy_above_hull_meV_per_atom": 0, "magnetic_order": "none"}, "notes_on_the_results": {"notes": ["By Löwdin's projections, Sn's valence shell holds 1.42 s and 3.22 p electrons. These counts move charge from anions to cations, so they compare only between sites with like neighbours, and to about 0.03 electron. In a few test crystals an s electron was worth about +3.6 mm/s of shift, and a p electron −0.4."]}, "run_times": {"this_property": ["r²SCAN single point with electric field gradients (3 atoms, 9×9×9 k-mesh): 4 s on 4 vCPUs (AMD EPYC).", "r²SCAN single point (3 atoms, 9×9×9 k-mesh): 4 s on 4 vCPUs (AMD EPYC).", "Together these used 32 vCPU-seconds."]}}